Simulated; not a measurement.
{"formula": "Ta6W", "space_group": "R-3", "property": "relaxed structure and formation energy", "method": {"name": "r²SCAN", "program": "dft", "known_error": "On alloys and other crystals with few anions or none in our tests, it missed measured formation enthalpies by 0.05 eV per atom and volumes by 1.5% on average. Its competing phases and elements may have used any of our builds. Put on one zero, their energies agreed within 0.13 meV per atom in nine of ten, but about one magnetic run in fifty ended in another state."}, "notes": ["A learned potential took the relaxation's first steps, and DFT finished it. No distortion of lower symmetry was looked for, except any that an order of spins or orbitals brings, so the crystal may be unstable against one.", "The values with spin–orbit coupling rest on a further run, with no atom moved. All the others leave it out.", "The hull is built from a list of measured and predicted phases of these elements, in the same method. Most of those were relaxed by a learned potential and then loosely by DFT, which in a few left the potential's cell as it was.", "In our tests the cohesive energies of 22 transition metals missed by 0.4 eV per atom on average, and a compound carries its elements' errors in proportion.", "The states at the Fermi level are averaged over about 0.1 eV.", "The formation energy is relative to bcc Ta and bcc W."], "structure": {"cell": {"a": 12.265, "c": 2.85}, "sites": [["Ta", "18f", 0.0473, 0.2361, 0.6789], ["W", "3a", 0, 0, 0]], "relaxed_in": "r²SCAN", "before_relaxation": {"source": "a calculated one from the Alexandria database", "space_group": "R-3", "cell": {"a": 12.318, "c": 2.863}, "sites": [["Ta", "18f", 0.0474, 0.2363, 0.6778], ["W", "3a", 0, 0, 0]]}}, "values": {"formation_energy_eV_per_atom": -0.02, "energy_above_hull_meV_per_atom": 20, "cohesive_energy_eV_per_atom": 7.98, "band_gap_eV": 0.0, "states_at_fermi_level_per_eV_per_atom": 1.04, "unenhanced_sommerfeld_coefficient_mJ_per_K2_per_mol_of_atoms": 2.44, "density_g_per_cm3": 17.03, "volume_Å3_per_atom": 17.68, "magnetic_order": "none", "formation_energy_with_spin_orbit_eV_per_atom": -0.02, "band_gap_with_spin_orbit_eV": 0.0, "states_at_fermi_level_with_spin_orbit_per_eV_per_atom": 1.07, "dimensions_of_bonding": 3, "is_polar": false, "nearest_neighbours_Å": {"Ta–W": 2.81}, "neighbours": {"Ta": "2 W at 2.81 and 3.28 Å and 12 Ta (7 at 2.84 to 2.87 and 5 at 3.22 to 3.34 Å)", "W": "12 Ta (6 at 2.81 and 6 at 3.28 Å) and 2 W at 2.85 Å"}, "lowest_mixture_of_other_formulas": [{"formula": "Ta3W", "space_group": "Immm", "share_of_atoms": 0.571, "formation_energy_eV_per_atom": -0.064, "structure_is_from": "Alexandria"}, {"formula": "Ta", "space_group": "P-42_1m", "share_of_atoms": 0.429, "formation_energy_eV_per_atom": -0.01, "lies_below_the_elements_reference": true, "structure_is_from": "the Materials Project"}], "energy_above_that_mixture_meV_per_atom": 20}, "notes_on_the_results": {"notes": ["Another structure of this formula, one built by analogy with a form of Ta₆Mo, in space group C2/m, lies 13 meV per atom below the crystal. That structure has a formation energy of −0.033 eV per atom and 17.7 Å³ per atom, and is listed with 7 atoms in its primitive cell. On its own mesh of k-points, that structure's gap is zero in r²SCAN.", "The relaxed crystal is itself among the listed phases, one from Alexandria.", "No lower state came from starting with parallel or opposed spins."]}, "run_times": {"relaxation_and_ground_state": ["The learned potential PET-MAD, first guess at the structure, which DFT may not use (7 atoms): 12 s on 4 vCPUs (AMD EPYC).", "r²SCAN single point, 16 runs: from 6 s (7 atoms, 80 k-points, spin-polarised) to 39 s (7 atoms, 270 k-points, spin-polarised, light settings) on 4 vCPUs, summing to 5.0 min.", "r²SCAN relaxation (7 atoms, 350 k-points, 5 steps): 5 s on 16 vCPUs (AMD EPYC).", "r²SCAN single point with band energies (7 atoms, 448 k-points, bands at 354 k-points): 16 s on 4 vCPUs (AMD EPYC 9R45).", "r²SCAN single point with density of states (7 atoms, 160 k-points, 1,280-point k-mesh for the density of states): 8 s on 4 vCPUs (Intel Xeon Platinum 8488C).", "r²SCAN+SOC single point with density of states (7 atoms, 160 k-points, 1,280-point k-mesh for the density of states): 83 s on 4 vCPUs (Intel Xeon Platinum 8488C).", "Together these used 29 vCPU-minutes."]}}